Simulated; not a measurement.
{"formula": "NaV3(PO4)3", "space_group": "Ima2", "property": "surface energy and work function", "of": {"face": "(1 0 1)", "terminations": ["O, with V at 0.28 Å and 5 O at 0.50 Å beneath it as cut", "V, with O at 0.65 Å beneath it as cut"]}, "method": {"name": "r²SCAN on a slab", "program": "dft", "known_error": "In our r²SCAN tests on four faces of Fe and Ni, work functions were 0.25 to 1.0 eV too low, and Fe's mean surface energy matched measurement; other magnets' are untested."}, "notes": ["The slab was started in the crystal's magnetic order, and no other was tried at the face.", "The surface stress is rough: in our test on one face of a metal, it went from 0.8 to 1.9 N/m with the mesh and the thickness.", "The moments are sizes, for each element's outermost atoms, however deep those lie. Each is within a sphere whose radius is about 0.4 of its atom's shortest bond, so a change in that bond at the face changes the value by that alone.", "The cut breaks 9.2 V–O (2.00 to 2.10 Å) and 3.7 Na–O (2.60 to 2.91 Å) bonds per nm², for the two new faces together.", "The slab's two sides differ, so its energy and stress are their means, and any pair of numbers is in the order of the terminations.", "The slab's atoms weren't shaken in DFT, so any distortion that orders the orbitals at the face may have been missed. In our tests with a U on six faces whose ions have a choice of orbitals, shaking lowered two surface energies, by 12 and 23%.", "The slab is bare and stoichiometric. A learned potential (PET-OMat) chose its cut and starting positions, from which r²SCAN relaxed it, with its middle held. A reconstruction may have been missed, and no other thickness was tried.", "The remaining notes are on the crystal's structure and ground state.", "r²SCAN can choose the wrong magnetic order, or give one to a crystal that really has none."], "caution": "Some of these results are doubtful; see the notes after them.", "values": {"mean_surface_energy_J_per_m2": 0.89, "work_function_eV": [5.63, 3.18], "mean_tensile_surface_stress_averaged_over_directions_N_per_m": 0.2, "outer_atoms_move_out_from_slab_middle_A": [{"O": -0.09}, {"V": -0.24}], "moment_within_spheres_of_topmost_atoms_μB": [{"V": 1.53}, {"V": 1.99}], "their_moment_within_spheres_in_the_crystal_μB": [{"V": 1.79}, {"V": 1.73}]}, "structure": {"cell": {"a": 13.195, "b": 6.419, "c": 10.557}, "sites": [["Na", "4b", 0.25, 0.1012, 0], ["V", "4a", 0, 0, 0.4852], ["V", "8c", 0.1339, 0.7454, 0.7327], ["P", "4b", 0.25, 0.5798, 0.9833], ["P", "8c", 0.0723, 0.2473, 0.7356], ["O", "4b", 0.25, 0.7222, 0.862], ["O", "4b", 0.25, 0.7353, 0.0969], ["O", "8c", 0.0054, 0.7103, 0.8455], ["O", "8c", 0.0089, 0.7073, 0.1267], ["O", "8c", 0.1352, 0.0643, 0.1989], ["O", "8c", 0.1357, 0.0582, 0.7653], ["O", "8c", 0.1551, 0.0534, 0.4846]], "relaxed_in": "r²SCAN", "starting_structure": "a measured one from the Crystallography Open Database", "slab": {"atoms": 76, "thickness_A": 16.5, "surface_cell": {"a": 6.42, "b": 9.04, "gamma": 69.2}}}, "ground_state": {"method": "r²SCAN", "program": "dft", "energy_above_hull_meV_per_atom": 0, "magnetic_order": "antiferromagnetic"}, "notes_on_the_results": {"notes": ["In r²SCAN+U (U = 1 eV on V) the crystal has a gap of 0.08 eV. Here it's relaxed and cut without the U, which our slabs keep only for closed shells, or for magnets with a clear gap. The slab's d or f electrons may still have settled in other orbitals than the crystal's, which isn't checked directly.", "Another cut of this face gives 0.91 J/m², as the mean of its two sides.", "The remaining notes are on the crystal's structure and ground state.", "The crystal's relaxation began in space group Imma with 38 atoms in the primitive cell, and didn't keep that symmetry.", "Against the structure on which the magnetic orders were first compared, the lowest one's relaxation shifts atoms by up to 0.16 Å.", "Without a U, the gap in r²SCAN of a compound with moments on an open d shell can be several times too narrow."]}, "run_times": {"this_property": ["The learned potential PET-OMat, first guess at the structure, which DFT may not use (38 atoms): 14 s on 4 vCPUs (AMD EPYC).", "The learned potential PET-OMat, screening and relaxations of candidate slabs, 4 runs: from 2.1 min (at most 96 atoms, 1 face) to 13 min (at most 197 atoms, 8 faces) on 16 vCPUs (AMD EPYC), summing to 25 min.", "r²SCAN relaxation in a fixed cell, 4 runs (76 atoms, spin-polarised, cell with vacuum): from 5.0 min to 15 min (both of those: 24 k-points, 9 steps) on 16 vCPUs, summing to 37 min.", "r²SCAN single point, 7 runs (spin-polarised): from 6.3 min (76 atoms, 54 k-points, cell with vacuum) to 15 min (38 atoms, 540 k-points) on 16 vCPUs (Intel Xeon), summing to 68 min.", "Together these used 35 vCPU-hours.", "These runs were for 4 cuts of its faces together."]}}